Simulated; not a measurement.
{"formula": "RbPaNb2O8", "space_group": "P-3m1", "property": "orbital make-up of the electronic states", "method": {"name": "r²SCAN, with Löwdin's projections of the states", "program": "our DFT code", "known_error": "In our tests on 61 crystals, our DFT code and VASP agreed within 0.05 eV on a centre and 1 point on a share nine times in ten, but another choice of orbitals often changes a share by 10 to 60% of itself, and typically moves a centre by 0.1 eV, or by 0.3 for an early metal's d and 0.7 for a metal's p."}, "notes": ["Our DFT code projects the states on free atoms' orbitals, made orthogonal by Löwdin's method, and our own script averages over energy, so counts and shares are approximate.", "A shell's centre is the mean energy of the middle 80% of its filled states, over all its element's atoms, and its marks are the means around their 10% and 90% points. Its count includes its share of the bonds, so a formally empty shell has one too.", "What a shell has below the lowest energy that is counted, as in the 2s bands of N, O and F, is left out, so its count can be short.", "Energies are from the valence-band top, and states are counted down to −12 eV, or −17 for Rb 4p. A shell may have gaps between its marks, so its centre is a mean and needn't be a level. Weight in a distant band can pull a mark far out, and the centre too.", "In reality the 5f states of Pa are much changed by spin–orbit coupling and by correlation, which are left out, so their figures are only a rough guide.", "The shares of the highest filled and the lowest empty state are means over any states that are degenerate with them. Those within 0.3 eV can differ, since a flatter band nearby can outweigh that state.", "The rest of the states lies in shells that aren't named, such as most elements' outer s, or in no orbital, as between the atoms. Most metals' empty p shells aren't projected on, so their neighbours' counts and shares take in part of that weight.", "The d shell of Pa is wide enough to take in part of the neighbours' states, so its weight in the filled states can be too high.", "These states are calculated without spin–orbit coupling, which would split Rb 4p.", "The remaining notes are on the crystal's structure and ground state.", "Few compounds of Pa have been made, so a missing competing phase is likelier than usual.", "Where empty 5f levels set the gap, that in r²SCAN can be far narrower than a hybrid functional's, and we haven't tested it against measurement.", "With spin–orbit coupling a gap in r²SCAN is usually too narrow, so it needn't be nearer the real one than the gap without."], "structure": {"cell": {"a": 6.075, "c": 7.694}, "sites": [["Rb", "1a", 0, 0, 0], ["Pa", "1b", 0, 0, 0.5], ["Nb", "2d", "1/3", "2/3", 0.2489], ["O", "2d", "1/3", "2/3", 0.0221], ["O", "6i", 0.1636, 0.8364, 0.3291]], "relaxed_in": "r²SCAN", "starting_structure": "a calculated one from the Alexandria database"}, "values": {"filled_shells": {"Rb 4p": {"electrons_per_atom": 6.0, "centre_eV": -8.22, "lower_mark_eV": -8.3, "upper_mark_eV": -8.2}, "Pa 6d": {"electrons_per_atom": 1.6, "centre_eV": -2.82, "lower_mark_eV": -3.9, "upper_mark_eV": -1.2}, "Pa 5f": {"electrons_per_atom": 1.4, "centre_eV": -1.77, "lower_mark_eV": -2.7, "upper_mark_eV": -0.7}, "Nb 4d": {"electrons_per_atom": 2.6, "centre_eV": -2.53, "lower_mark_eV": -3.7, "upper_mark_eV": -1.2}, "O 2p": {"electrons_per_atom": 4.7, "centre_eV": -1.55, "lower_mark_eV": -3.3, "upper_mark_eV": -0.3}}, "shares_within_0.3_eV_of_the_valence_band_top_percent": {"O 2p": 95, "Nb 4d": 2, "Pa 5f": 1, "the rest": 2}, "shares_within_0.3_eV_of_the_conduction_band_bottom_percent": {"Pa 5f": 94, "Nb 4d": 4, "O 2p": 1, "the rest": 1}, "shares_of_the_highest_filled_state_percent": {"O 2p": 97, "Nb 4d": 1, "the rest": 1}, "shares_of_the_lowest_empty_state_percent": {"Pa 5f": 99}}, "ground_state": {"method": "r²SCAN", "program": "our DFT code", "energy_above_hull_meV_per_atom": 101, "magnetic_order": "none"}, "notes_on_the_results": {"notes": ["The highest energy at which Rb 4p holds most of the states is −8.18 eV, and the next band begins 4.25 eV above that."]}, "run_times": {"this_property": ["Our DFT code, r²SCAN single point with density of states (12 atoms, 100 k-points, 968-point k-mesh for the density of states): 20 s on 16 vCPUs (Intel Xeon)."]}}